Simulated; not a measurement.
{"formula": "CuAg8Zn2", "space_group": "C2/m", "property": "Bader charges", "method": {"name": "r²SCAN, with Bader's analysis of the density", "program": "our DFT code", "known_error": "In our tests on over 100 crystals, our DFT code's and VASP's mean charges of an element differed by 0.01 e in the median, and by about 0.3 e at most, in perchlorates, where our DFT code's match a calculation with all the electrons."}, "notes": ["Sites are numbered by element in the order of the structure's list, and are given only where an element's atoms differ by 0.05 e or more.", "A Bader charge is not an oxidation state: in a salt it's usually smaller, and in an alloy it also counts how the atoms share the space.", "Our own script averages the atoms' charges, and gives any maximum of the density on a bond between two like atoms of a non-metal or metalloid to those atoms.", "Electrons between the atoms, as in an electride, count as an atom's unless the density has a maximum there."], "structure": {"cell": {"a": 14.297, "b": 4.081, "c": 6.357, "beta": 106.26}, "sites": [["Cu", "2a", 0, 0, 0], ["Ag", "4i", 0.0948, 0, 0.4535], ["Ag", "4i", 0.1794, 0, 0.9179], ["Ag", "4i", 0.3601, 0, 0.8065], ["Ag", "4i", 0.4546, 0, 0.2654], ["Zn", "4i", 0.2755, 0, 0.3596]], "relaxed_in": "r²SCAN", "starting_structure": "a calculated one from the Alexandria database"}, "values": {"mean_charges_e": {"Cu": 0.12, "Ag": -0.09, "Zn": 0.31}, "charges_of_unlike_sites_e": {"Ag1": -0.11, "Ag2": -0.09, "Ag3": -0.11, "Ag4": -0.06}, "mean_basin_volumes_Å3": {"Cu": 13.5, "Ag": 17.2, "Zn": 13.6}}, "ground_state": {"method": "r²SCAN", "program": "our DFT code", "energy_above_hull_meV_per_atom": 58, "magnetic_order": "none"}, "run_times": {"this_property": ["Our DFT code, r²SCAN single point with Bader charges (11 atoms, 540 k-points): 25 s on 16 vCPUs (AMD EPYC)."]}}